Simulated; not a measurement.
{"formula": "LaPd6Si4", "space_group": "P-6m2", "property": "electron–phonon coupling and superconductivity", "method": {"name": "Harmonic phonons and their coupling to the electrons by linear response in r²SCAN, without spin–orbit coupling, and then the isotropic Eliashberg equations, with an assumed μ* of 0.13, the conventional value (arXiv:cond-mat/9604124), which we take at the phonons' root mean square energy", "program": "dft", "known_error": "In our tests on 39 superconductors it gave 0.3 to 5.5 times the measured transition temperature, and typically 1.3 times, on 20 its λ was typically 1.5 times the value inferred from experiment, and a few metals that hardly superconduct, or don't, got transitions of up to 12 K."}, "notes": ["The mesh of phonons stands for a supercell 12 Å wide. The electrons' smearing of 0.4 eV, with which the phonons were calculated, can hide a weak charge-density wave. For the sums over the Fermi surface, the phonons and their coupling were interpolated onto a much denser mesh.", "A transition temperature of zero means that none was found down to 0.1 K.", "Our own script gets the gap at 0 K, which is Δ and not 2Δ, from the isotropic transition by Mitrović's fit, the coherence length from that gap, and the penetration depth from λ and the plasma energy, as means over directions for a crystal without defects."], "caution": "Some of these results are doubtful; see the notes after them.", "values": {"electron_phonon_coupling_lambda": 0.37, "lambda_by_the_element_that_moves": {"La": 0.04, "Pd": 0.22, "Si": 0.11}, "three_lowest_branches_share_of_lambda_percent": 22, "most_strongly_coupled_share_of_the_zone_that_gives_half_of_lambda_percent": 45, "superconducting_temperature_K": 0.14, "superconducting_temperature_at_other_mu_star_K": {"0.10": 0.41, "0.16": 0}, "superconducting_temperature_anisotropic_K": 0.21, "superconducting_temperature_by_mcmillans_formula_K": 0.17, "superconducting_temperature_by_allen_and_dynes_formula_K": 0.18, "superconducting_gap_meV": 0.022, "london_penetration_depth_nm": 63, "coherence_length_nm": 3200, "sommerfeld_coefficient_with_phonon_enhancement_mJ_per_K2_per_mol_of_formula_units": 13, "states_of_both_spins_at_fermi_level_per_eV_per_atom": 0.38, "plasma_energy_eV": 3.7, "root_mean_square_fermi_speed_1e6_m_per_s": 0.47, "coupling_weighted_logarithmic_mean_phonon_energy_meV": 16, "coupling_weighted_root_mean_square_phonon_energy_meV": 22, "lambda_times_mean_square_phonon_energy_meV2": 170, "phonon_energy_below_which_half_of_lambda_lies_meV": 15, "highest_phonon_energy_meV": 42}, "structure": {"cell": {"a": 7.074, "c": 4}, "sites": [["La", "1a", 0, 0, 0], ["Pd", "3j", 0.5335, 0.4665, 0], ["Pd", "3k", 0.2001, 0.7999, 0.5], ["Si", "1c", "1/3", "2/3", 0], ["Si", "3k", 0.7993, 0.2007, 0.5]], "relaxed_in": "r²SCAN", "starting_structure": "a calculated one from the Alexandria database"}, "ground_state": {"method": "r²SCAN", "program": "dft", "energy_above_hull_meV_per_atom": 19, "magnetic_order": "none"}, "notes_on_the_results": {"notes": ["The density of states is averaged over much less than 0.1 eV, and a mean over that range differs from it.", "The anisotropic transition temperature is from equations that let the gap vary over the Fermi surface, and follow the density of states away from the Fermi level. At a quarter of that temperature, the middle 90% of the states at the Fermi level have gaps of 0.019 to 0.042 meV, a spread of 85% of their mean. With a transition under 1 K, that spread is unsure, and isn't among the values.", "With an eighth of the points on the mesh for the Fermi surface, λ comes out 1% higher, and the transition within 0.1 K. The full mesh's density of states is within 3% of the converged one. The phonons' own mesh wasn't refined. At q = (0, 0, 0.5) and q = (0.5, 0, 0.5) in the reciprocal axes of the cell that is given, where a distortion would double the primitive cell, the phonons are merely interpolated, so an instability there could be missed."]}, "run_times": {"this_property": ["r²SCAN single point, 2 runs (11 atoms): 11 s (96 k-points) and 31 s (588 k-points) on 4 vCPUs (Intel Xeon).", "r²SCAN relaxation (11 atoms, 243 k-points, 2 steps): 25 s on 4 vCPUs (Intel Xeon).", "r²SCAN DFPT electron–phonon coupling with its ground state, Boltzmann resistivity and Eliashberg equations (11 atoms, 324 k-points, 12-point q-mesh, 6,144-point fine k- and q-mesh): 10 min on 60 vCPUs (Intel Xeon).", "Together these used 10 vCPU-hours."]}}